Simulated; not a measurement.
{"formula": "ZnHfN2", "space_group": "P3m1", "property": "Pockels effect", "method": {"name": "r²SCAN perturbation theory for χ⁽²⁾, the Raman tensors, the Born charges and the vibrations at Γ, in a clamped cell at 0 K and at low optical frequency", "program": "The DFT code, with our own scripts for combining those by Veithen, Gonze and Ghosez's formula", "known_error": "In our tests on ten bulk crystals with gaps over 1.5 eV in r²SCAN, a main entry was typically 16% from the measured one and 0.6 to 1.3 times it, but three or four times off against films of AlN and GaN, and other entries were rougher."}, "notes": ["r is in Voigt's notation, with x along a and z along c. Symmetry gives the entries that aren't listed, and all change sign in the inverted crystal.", "Each largest value is over all polarisations of the light and directions of the field. The field's sense, which isn't given, is the one that makes r positive, and its parts' signs follow that.", "A field E changes the refractive index n by −n³rE/2.", "The values leave out spin–orbit coupling.", "The remaining notes are on the crystal's structure and ground state.", "The gap in r²SCAN is typically 20 to 30% too narrow, by our tests."], "caution": "The crystal's structure or ground state is in some doubt; see the notes after the results.", "values": {"largest_r_pm_per_V": 3.21, "largest_n3r_pm_per_V": 67.3, "largest_n3r_over_the_permittivity_along_the_field_pm_per_V": 1.83, "of_the_largest_r": {"light_polarised": "at θ = 61° from z and φ = −30° from x", "field": "at θ = 88° from z and φ = 150° from x", "electrons_part_pm_per_V": 0.28, "ions_part_pm_per_V": 2.93, "clamped_permittivity_along_the_field": 44.1, "vibrations_that_give_most": [{"frequency_cm-1": 269, "part_pm_per_V": 2.43, "kinetic_energy": "89% on N"}, {"frequency_cm-1": 89, "part_pm_per_V": 0.43, "kinetic_energy": "70% on Zn and 28% on Hf"}]}, "of_the_largest_n3r_over_the_permittivity": {"light_polarised": "at θ = 73° from z and φ = −30° from x", "field": "at θ = 33° from z and φ = 150° from x", "refractive_index": 2.788, "r_pm_per_V": 1.91, "electrons_part_pm_per_V": 0.47, "ions_part_pm_per_V": 1.44, "clamped_permittivity_along_the_field": 22.6, "vibrations_that_give_most": [{"frequency_cm-1": 269, "part_pm_per_V": 1.23, "kinetic_energy": "89% on N"}]}, "r_pm_per_V": {"r22": 2.23, "r51": 1.76, "r33": 0.84, "r13": -0.4}, "electrons_parts_pm_per_V": {"r22": 0.68, "r51": -0.3, "r33": -0.42, "r13": -0.25}, "ions_parts_pm_per_V": {"r22": 1.56, "r51": 2.07, "r33": 1.26, "r13": -0.15}, "refractive_indices_for_light_polarised": {"across c": 2.812, "along c": 2.565}}, "structure": {"cell": {"a": 3.246, "c": 5.281}, "sites": [["Zn", "1a", 0, 0, 0], ["Hf", "1b", "1/3", "2/3", 0.4493], ["N", "1a", 0, 0, 0.6345], ["N", "1c", "2/3", "1/3", 0.1946]], "relaxed_in": "r²SCAN", "starting_structure": "a calculated one from the Materials Project"}, "ground_state": {"method": "r²SCAN", "program": "dft", "energy_above_hull_meV_per_atom": 0, "magnetic_order": "none"}, "notes_on_the_results": {"notes": ["The electrons' response keeps r²SCAN's own gap, which is about 2.6 eV on its k-mesh, though a mesh can miss the band edges. The cell is clamped, as above its acoustic resonances, so the part that a piezoelectric strain adds is left out.", "The product n³r is largest for about the same light and field as r.", "The remaining notes are on the crystal's structure and ground state.", "Learned potentials relaxed some other structures of this formula and put them higher, and DFT didn't calculate them, so one may still be lower."]}, "run_times": {"this_property": ["r²SCAN DFPT Raman tensors and χ⁽²⁾ with their ground state (4 atoms, 245 k-points, 1,568-point k-mesh for the field's response in a reduced basis): 9.2 min on 16 vCPUs (AMD EPYC).", "r²SCAN DFPT Γ-point phonons, permittivity and Born charges with their ground state (4 atoms, 375 k-points, 1,080-point k-mesh for the field's response in a reduced basis): 5.8 min on 4 vCPUs (Intel Xeon).", "Together these used 2.8 vCPU-hours."]}}